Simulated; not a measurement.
{"formula": "Ba2NbO3N", "space_group": "Immm", "property": "effective masses", "method": {"name": "r²SCAN without spin–orbit coupling or phonons, as the bare bands' conductivity masses, averaged over each edge's carriers at 300 K", "program": "The DFT code and BoltzTraP2 26.3.1"}, "notes": ["A carrier's mass is the harmonic mean over directions.", "The distance to the next band is the least at one k-point, among the states within 0.1 eV of the edge.", "Values are capped at 50 mₑ. A heavier mass is only rough, and the interpolation's noise can make it far too light."], "caution": "Some of these results are doubtful; see the notes after them.", "structure": {"cell": {"a": 4.102, "b": 4.116, "c": 13.481}, "sites": [["Ba", "4i", 0, 0, 0.3546], ["Nb", "2a", 0, 0, 0], ["O", "2b", 0, 0.5, 0.5], ["O", "4i", 0, 0, 0.1511], ["N", "2d", 0.5, 0, 0.5]], "relaxed_in": "r²SCAN", "starting_structure": "a calculated one from the Alexandria database"}, "values": {"electron_mass_mₑ": 0.29, "electron_masses_by_direction_mₑ": {"along b": 0.16, "along a": 0.27, "along c": "over 50"}, "electron_density_of_states_mass_mₑ": 1.1, "effective_density_of_conduction_states_at_300_K_per_cm3": 2.8e+19, "conduction_bottom_at": "Γ", "distance_to_the_next_conduction_band_eV": 1.02, "hole_mass_mₑ": 0.39, "hole_masses_by_direction_mₑ": {"along b": 0.15, "along a": 0.98, "along c": "over 50"}, "hole_density_of_states_mass_mₑ": 1.2, "effective_density_of_valence_states_at_300_K_per_cm3": 3.5e+19, "valence_top_at": "Γ", "distance_to_the_next_valence_band_eV": 0.81}, "ground_state": {"method": "r²SCAN", "program": "dft", "energy_above_hull_meV_per_atom": 44, "magnetic_order": "none"}, "notes_on_the_results": {"notes": ["Electrons, whose edge lies at Γ: 0.16 mₑ along b, 0.27 along a and 1300 along c, with a harmonic mean of 0.29. Their density-of-states mass, with all bands and valleys, is 1.08 mₑ. At the edge's own wavevector, the next band lies 1.12 eV higher. Among the states within 0.1 eV of the edge, that vertical distance falls to about 1.02 eV.", "Holes, whose edge lies at Γ: 0.15 mₑ along b, 0.98 along a and 52 along c, with a harmonic mean of 0.39. Their density-of-states mass, with all bands and valleys, is 1.25 mₑ. At the edge's own wavevector, the next band lies 0.92 eV lower. Among the states within 0.1 eV of the edge, that vertical distance falls to about 0.81 eV.", "The gap of these bands, 0.57 eV, is well under HSE06's with spin–orbit coupling, 1.28, so a light band's mass is probably too light.", "The remaining notes are on the crystal's structure and ground state.", "The crystal lies 44 meV per atom above another structure of this formula, one from OQMD in space group Cmcm.", "At its size, the gap in r²SCAN is typically 20 to 40% too narrow, by our tests, and can be under half the real one."], "on_the_method": {"known_error": "These bands' gap is far from HSE06's, which our tests don't cover, and a light band's mass can then be off by a factor of two or more."}}, "run_times": {"this_property": ["r²SCAN single point with band energies, 5 runs (7 atoms, 240 k-points): from 9 s (bands at 1 k-point) to 16 s (bands at 248 k-points) on 4 vCPUs (AMD EPYC), summing to 63 s.", "r²SCAN single point with band energies, 2 runs (7 atoms, 240 k-points, bands at 320 k-points): 6 to 7 s each on 16 vCPUs (AMD EPYC).", "BoltzTraP2, band interpolation and Boltzmann transport (7 atoms, 2 bands, 537 irreducible k-points): 26 s on 4 vCPUs (AMD EPYC).", "Together these used 9.4 vCPU-minutes."]}}